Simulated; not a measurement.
{"formula": "C12H24CdN10O10", "space_group": "P-1", "property": "Bader charges", "method": {"name": "r²SCAN+rVV10, with Bader's analysis of the density", "program": "our DFT code", "known_error": "In our tests on over 100 crystals, our DFT code's and VASP's mean charges of an element differed by 0.01 e in the median, and by about 0.3 e at most, in perchlorates, where our DFT code's match a calculation with all the electrons."}, "notes": ["Sites are numbered by element in the order of the structure's list, and are given only where an element's atoms differ by 0.05 e or more.", "A Bader charge is not an oxidation state: in a salt it's usually smaller, and in an alloy it also counts how the atoms share the space.", "Our own script averages the atoms' charges, and gives any maximum of the density on a bond between two like atoms of a non-metal or metalloid to those atoms.", "The remaining notes are on the crystal's structure and ground state.", "In a crystal of molecules, the gap in r²SCAN+rVV10 was typically 35 to 45% narrower than by G₀W₀ in our tests."], "values": {"mean_charges_e": {"Cd": 1.44, "C": 0.91, "O": -1.25, "N": -0.84, "H": 0.36}, "charges_of_unlike_sites_e": {"C1": 0.3, "C2": 1.42, "C3": 0.31, "C4": 0.49, "C5": 1.93, "C6": 1.0, "N1": -1.24, "N2": -0.69, "N3": -0.78, "N4": -1.34, "N5": -0.16, "H1": 0.63, "H2": 0.07, "H3": 0.08, "H4": 0.63, "H5": 0.1, "H6": 0.07, "H7": 0.09, "H8": 0.63, "H9": 0.64, "H10": 0.63, "H11": 0.63, "H12": 0.08}, "mean_basin_volumes_Å3": {"Cd": 14.7, "C": 6.9, "O": 17.7, "N": 12.3, "H": 3.8}}, "structure": {"cell": {"a": 7.64, "b": 7.522, "c": 9.725, "alpha": 77.33, "beta": 82.2, "gamma": 66.24}, "sites": [["Cd", "1a", 0, 0, 0], ["C", "2i", 0.1181, 0.5218, 0.7581], ["C", "2i", 0.2135, 0.524, 0.5084], ["C", "2i", 0.2864, 0.0026, 0.3708], ["C", "2i", 0.354, 0.4282, 0.4081], ["C", "2i", 0.416, 0.2611, 0.6906], ["C", "2i", 0.4881, 0.7416, 0.5502], ["O", "2i", 0.068, 0.6749, 0.4825], ["O", "2i", 0.0788, 0.092, 0.7652], ["O", "2i", 0.2216, 0.6896, 0.0101], ["O", "2i", 0.2316, 0.0992, 0.0465], ["O", "2i", 0.446, 0.1905, 0.8165], ["N", "2i", 0.2559, 0.4306, 0.6483], ["N", "2i", 0.3681, 0.4713, 0.2652], ["N", "2i", 0.3815, 0.7999, 0.6648], ["N", "2i", 0.4571, 0.8266, 0.4118], ["N", "2i", 0.4742, 0.6662, 0.7755], ["H", "2i", 0.006, 0.1889, 0.6874], ["H", "2i", -0.0082, 0.4867, 0.7648], ["H", "2i", 0.0764, 0.6809, 0.7302], ["H", "2i", 0.185, -0.0108, 0.7209], ["H", "2i", 0.1851, 0.4685, 0.8584], ["H", "2i", 0.1852, 0.9641, 0.3269], ["H", "2i", 0.2195, 0.0657, 0.464], ["H", "2i", 0.2719, 0.6224, 0.1041], ["H", "2i", 0.2905, 0.1466, 0.9583], ["H", "2i", 0.3302, 0.6718, 0.9396], ["H", "2i", 0.3383, 0.9941, 0.0973], ["H", "2i", 0.3262, 0.1091, 0.2922]], "relaxed_in": "r²SCAN+rVV10", "starting_structure": "a measured one from the Crystallography Open Database"}, "ground_state": {"method": "r²SCAN+rVV10", "program": "our DFT code", "energy_above_hull_meV_per_atom": 164, "magnetic_order": "none"}, "notes_on_the_results": {"notes": ["The remaining notes are on the crystal's structure and ground state.", "Its volume ends 5% smaller than in the measured structure from which it began. The calculation leaves out thermal and zero-point expansion."]}, "run_times": {"this_property": ["Our DFT code, r²SCAN+rVV10 single point with Bader charges (57 atoms, 80 k-points): 29 s on 16 vCPUs (AMD EPYC)."]}}